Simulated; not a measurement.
{"formula": "CuSO4·5H2O", "space_group": "P-1", "property": "infrared spectrum", "method": {"name": "r²SCAN+rVV10, from the harmonic vibrations at Γ and the Born charges, with those charges from Berry phases, and with the electronic permittivity in HSE06", "program": "dft", "known_error": "In our tests of r²SCAN on 200 measured infrared and Raman lines of 41 crystals, half of the frequencies were within 1.6% and nine in ten within 7%, soft ones worst, but no intensity was compared with a measurement; none of those tests was on a magnet."}, "notes": ["In our tests HSE06's electronic permittivity was 5% below the measured one in MnO, and 7 to 25% below PBEsol+U's in four oxides.", "By symmetry, the optical modes are 60Ag, seen in Raman spectra alone; and 63Au, seen in infrared spectra alone.", "Only a few kinds of bond are examined in naming a mode's motion, so it may also stretch others.", "The lines are at their harmonic, transverse frequencies, and a negative one is imaginary. Stability away from Γ wasn't calculated. Intensities are areas, averaged over directions and for a mole of the formula as it's written. A relative one has the largest as 100, and is null where symmetry forbids the line. Only the main shares of the kinetic energy are given.", "Harmonic stretches of bonds to H lie several per cent above the real ones.", "The remaining notes are on the crystal's structure and ground state.", "Without a U, the gap in r²SCAN+rVV10 of a compound with moments on an open d shell can be several times too narrow.", "r²SCAN+rVV10 can choose the wrong magnetic order, or give one to a crystal that really has none."], "caution": "Some of these results are doubtful; see the notes after them.", "values": {"infrared_active_lines": 63, "strongest_line_cm-1": 3315, "its_intensity_km_per_mol": 3594, "total_intensity_km_per_mol": 23108, "highest_polar_longitudinal_frequency_cm-1": 3606, "lines": [{"frequency_cm-1": -29, "symmetry": "Au", "relative_intensity": 0, "raman_active": false, "kinetic_energy": "O 94%", "motion": "shifts H₂O groups"}, {"frequency_cm-1": 63, "symmetry": "Au", "relative_intensity": 0, "raman_active": false, "kinetic_energy": "O 61%, Cu 33%"}, {"frequency_cm-1": 70, "symmetry": "Ag", "relative_intensity": null, "raman_active": true, "kinetic_energy": "O 84%"}, {"frequency_cm-1": 82, "symmetry": "Ag", "relative_intensity": null, "raman_active": true, "kinetic_energy": "O 84%"}, {"frequency_cm-1": 83, "symmetry": "Au", "relative_intensity": 0, "raman_active": false, "kinetic_energy": "Cu 48%, O 46%"}, {"frequency_cm-1": 89, "symmetry": "Ag", "relative_intensity": null, "raman_active": true, "kinetic_energy": "O 75%, S 22%", "motion": "shifts SO₄ groups"}, {"frequency_cm-1": 101, "symmetry": "Au", "relative_intensity": 0, "raman_active": false, "kinetic_energy": "O 56%, Cu 35%"}, {"frequency_cm-1": 104, "symmetry": "Ag", "relative_intensity": null, "raman_active": true, "kinetic_energy": "O 87%", "motion": "shifts H₂O groups"}, {"frequency_cm-1": 111, "symmetry": "Au", "relative_intensity": 1, "raman_active": false, "kinetic_energy": "O 60%, Cu 34%"}, {"frequency_cm-1": 112, "symmetry": "Ag", "relative_intensity": null, "raman_active": true, "kinetic_energy": "O 88%", "motion": "shifts H₂O groups"}, {"frequency_cm-1": 118, "symmetry": "Ag", "relative_intensity": null, "raman_active": true, "kinetic_energy": "O 90%", "motion": "shifts H₂O groups"}, {"frequency_cm-1": 123, "symmetry": "Au", "relative_intensity": 2, "raman_active": false, "kinetic_energy": "Cu 48%, O 43%"}, {"frequency_cm-1": 135, "symmetry": "Au", "relative_intensity": 1, "raman_active": false, "kinetic_energy": "O 66%, Cu 29%"}, {"frequency_cm-1": 136, "symmetry": "Ag", "relative_intensity": null, "raman_active": true, "kinetic_energy": "O 90%"}, {"frequency_cm-1": 148, "symmetry": "Au", "relative_intensity": 3, "raman_active": false, "kinetic_energy": "O 48%, Cu 41%"}, {"frequency_cm-1": 151, "symmetry": "Ag", "relative_intensity": null, "raman_active": true, "kinetic_energy": "O 90%", "motion": "shifts H₂O groups"}, {"frequency_cm-1": 160, "symmetry": "Ag", "relative_intensity": null, "raman_active": true, "kinetic_energy": "O 89%"}, {"frequency_cm-1": 160, "symmetry": "Au", "relative_intensity": 0, "raman_active": false, "kinetic_energy": "O 84%"}, {"frequency_cm-1": 162, "symmetry": "Au", "relative_intensity": 0, "raman_active": false, "kinetic_energy": "O 65%, Cu 26%"}, {"frequency_cm-1": 171, "symmetry": "Au", "relative_intensity": 0, "raman_active": false, "kinetic_energy": "O 79%", "motion": "shifts H₂O groups"}, {"frequency_cm-1": 178, "symmetry": "Ag", "relative_intensity": null, "raman_active": true, "kinetic_energy": "O 86%"}, {"frequency_cm-1": 181, "symmetry": "Au", "relative_intensity": 2, "raman_active": false, "kinetic_energy": "O 60%, Cu 31%"}, {"frequency_cm-1": 186, "symmetry": "Ag", "relative_intensity": null, "raman_active": true, "kinetic_energy": "O 97%", "motion": "turns SO₄ groups"}, {"frequency_cm-1": 201, "symmetry": "Au", "relative_intensity": 0, "raman_active": false, "kinetic_energy": "O 76%, Cu 18%"}, {"frequency_cm-1": 212, "symmetry": "Au", "relative_intensity": 2, "raman_active": false, "kinetic_energy": "O 85%", "motion": "shifts H₂O groups"}, {"frequency_cm-1": 212, "symmetry": "Ag", "relative_intensity": null, "raman_active": true, "kinetic_energy": "O 90%", "motion": "shifts H₂O groups"}, {"frequency_cm-1": 221, "symmetry": "Ag", "relative_intensity": null, "raman_active": true, "kinetic_energy": "O 87%", "motion": "shifts H₂O groups"}, {"frequency_cm-1": 236, "symmetry": "Au", "relative_intensity": 0, "raman_active": false, "kinetic_energy": "O 71%, Cu 18%", "motion": "shifts H₂O groups"}, {"frequency_cm-1": 238, "symmetry": "Ag", "relative_intensity": null, "raman_active": true, "kinetic_energy": "O 87%", "motion": "shifts H₂O groups"}, {"frequency_cm-1": 244, "symmetry": "Au", "relative_intensity": 1, "raman_active": false, "kinetic_energy": "O 85%", "motion": "shifts H₂O groups"}, {"frequency_cm-1": 261, "symmetry": "Ag", "relative_intensity": null, "raman_active": true, "kinetic_energy": "O 88%", "motion": "shifts H₂O groups"}, {"frequency_cm-1": 264, "symmetry": "Au", "relative_intensity": 2, "raman_active": false, "kinetic_energy": "O 80%", "motion": "shifts H₂O groups"}, {"frequency_cm-1": 271, "symmetry": "Au", "relative_intensity": 3, "raman_active": false, "kinetic_energy": "O 79%", "motion": "shifts H₂O groups"}, {"frequency_cm-1": 287, "symmetry": "Ag", "relative_intensity": null, "raman_active": true, "kinetic_energy": "O 88%", "motion": "shifts H₂O groups"}, {"frequency_cm-1": 294, "symmetry": "Au", "relative_intensity": 0, "raman_active": false, "kinetic_energy": "O 84%", "motion": "shifts H₂O groups"}, {"frequency_cm-1": 297, "symmetry": "Ag", "relative_intensity": null, "raman_active": true, "kinetic_energy": "O 85%", "motion": "shifts H₂O groups"}, {"frequency_cm-1": 297, "symmetry": "Au", "relative_intensity": 2, "raman_active": false, "kinetic_energy": "O 82%", "motion": "shifts H₂O groups"}, {"frequency_cm-1": 349, "symmetry": "Ag", "relative_intensity": null, "raman_active": true, "kinetic_energy": "O 90%", "motion": "shifts H₂O groups"}, {"frequency_cm-1": 384, "symmetry": "Ag", "relative_intensity": null, "raman_active": true, "kinetic_energy": "O 91%", "motion": "shifts H₂O groups"}, {"frequency_cm-1": 431, "symmetry": "Au", "relative_intensity": 0, "raman_active": false, "kinetic_energy": "O 91%", "motion": "bends SO₄ groups"}, {"frequency_cm-1": 438, "symmetry": "Ag", "relative_intensity": null, "raman_active": true, "kinetic_energy": "O 91%", "motion": "shifts H₂O groups"}, {"frequency_cm-1": 448, "symmetry": "Ag", "relative_intensity": null, "raman_active": true, "kinetic_energy": "O 92%", "motion": "bends SO₄ groups"}, {"frequency_cm-1": 451, "symmetry": "Au", "relative_intensity": 3, "raman_active": false, "kinetic_energy": "O 68%, H 21%"}, {"frequency_cm-1": 462, "symmetry": "Ag", "relative_intensity": null, "raman_active": true, "kinetic_energy": "O 95%", "motion": "bends SO₄ groups"}, {"frequency_cm-1": 464, "symmetry": "Au", "relative_intensity": 3, "raman_active": false, "kinetic_energy": "O 66%, H 21%", "motion": "stretches Cu–O"}, {"frequency_cm-1": 472, "symmetry": "Au", "relative_intensity": 2, "raman_active": false, "kinetic_energy": "O 54%, H 29%, Cu 17%", "motion": "stretches Cu–O"}, {"frequency_cm-1": 475, "symmetry": "Au", "relative_intensity": 1, "raman_active": false, "kinetic_energy": "O 65%, Cu 23%", "motion": "shifts H₂O groups"}, {"frequency_cm-1": 490, "symmetry": "Au", "relative_intensity": 4, "raman_active": false, "kinetic_energy": "O 47%, H 40%", "motion": "stretches Cu–O"}, {"frequency_cm-1": 494, "symmetry": "Ag", "relative_intensity": null, "raman_active": true, "kinetic_energy": "O 89%", "motion": "shifts H₂O groups"}, {"frequency_cm-1": 521, "symmetry": "Ag", "relative_intensity": null, "raman_active": true, "kinetic_energy": "H 89%", "motion": "turns H₂O groups"}, {"frequency_cm-1": 535, "symmetry": "Au", "relative_intensity": 0, "raman_active": false, "kinetic_energy": "O 56%, H 24%, Cu 20%", "motion": "shifts H₂O groups"}, {"frequency_cm-1": 537, "symmetry": "Au", "relative_intensity": 7, "raman_active": false, "kinetic_energy": "H 83%", "motion": "turns H₂O groups"}, {"frequency_cm-1": 546, "symmetry": "Ag", "relative_intensity": null, "raman_active": true, "kinetic_energy": "H 84%", "motion": "turns H₂O groups"}, {"frequency_cm-1": 554, "symmetry": "Au", "relative_intensity": 6, "raman_active": false, "kinetic_energy": "H 78%, O 17%", "motion": "turns H₂O groups"}, {"frequency_cm-1": 576, "symmetry": "Ag", "relative_intensity": null, "raman_active": true, "kinetic_energy": "H 46%, O 40%"}, {"frequency_cm-1": 583, "symmetry": "Au", "relative_intensity": 4, "raman_active": false, "kinetic_energy": "H 55%, O 34%", "motion": "turns H₂O groups"}, {"frequency_cm-1": 586, "symmetry": "Au", "relative_intensity": 5, "raman_active": false, "kinetic_energy": "O 45%, H 42%"}, {"frequency_cm-1": 597, "symmetry": "Ag", "relative_intensity": null, "raman_active": true, "kinetic_energy": "O 53%, H 34%", "motion": "bends SO₄ groups"}, {"frequency_cm-1": 604, "symmetry": "Ag", "relative_intensity": null, "raman_active": true, "kinetic_energy": "O 55%, H 28%, S 17%", "motion": "bends SO₄ groups"}, {"frequency_cm-1": 610, "symmetry": "Au", "relative_intensity": 0, "raman_active": false, "kinetic_energy": "H 53%, O 36%"}, {"frequency_cm-1": 617, "symmetry": "Au", "relative_intensity": 7, "raman_active": false, "kinetic_energy": "O 63%, H 21%", "motion": "bends SO₄ groups"}, {"frequency_cm-1": 625, "symmetry": "Ag", "relative_intensity": null, "raman_active": true, "kinetic_energy": "H 73%, O 23%", "motion": "turns H₂O groups"}, {"frequency_cm-1": 633, "symmetry": "Ag", "relative_intensity": null, "raman_active": true, "kinetic_energy": "H 56%, O 36%", "motion": "turns H₂O groups"}, {"frequency_cm-1": 634, "symmetry": "Au", "relative_intensity": 3, "raman_active": false, "kinetic_energy": "H 45%, O 44%"}, {"frequency_cm-1": 651, "symmetry": "Ag", "relative_intensity": null, "raman_active": true, "kinetic_energy": "H 85%", "motion": "turns H₂O groups"}, {"frequency_cm-1": 655, "symmetry": "Au", "relative_intensity": 2, "raman_active": false, "kinetic_energy": "H 86%", "motion": "turns H₂O groups"}, {"frequency_cm-1": 674, "symmetry": "Ag", "relative_intensity": null, "raman_active": true, "kinetic_energy": "H 89%", "motion": "turns H₂O groups"}, {"frequency_cm-1": 694, "symmetry": "Au", "relative_intensity": 0, "raman_active": false, "kinetic_energy": "H 96%", "motion": "turns H₂O groups"}, {"frequency_cm-1": 709, "symmetry": "Ag", "relative_intensity": null, "raman_active": true, "kinetic_energy": "H 91%", "motion": "turns H₂O groups"}, {"frequency_cm-1": 726, "symmetry": "Ag", "relative_intensity": null, "raman_active": true, "kinetic_energy": "H 90%", "motion": "turns H₂O groups"}, {"frequency_cm-1": 740, "symmetry": "Au", "relative_intensity": 5, "raman_active": false, "kinetic_energy": "H 89%", "motion": "turns H₂O groups"}, {"frequency_cm-1": 755, "symmetry": "Au", "relative_intensity": 7, "raman_active": false, "kinetic_energy": "H 93%", "motion": "turns H₂O groups"}, {"frequency_cm-1": 762, "symmetry": "Ag", "relative_intensity": null, "raman_active": true, "kinetic_energy": "H 90%", "motion": "turns H₂O groups"}, {"frequency_cm-1": 766, "symmetry": "Ag", "relative_intensity": null, "raman_active": true, "kinetic_energy": "H 92%", "motion": "turns H₂O groups"}, {"frequency_cm-1": 774, "symmetry": "Au", "relative_intensity": 13, "raman_active": false, "kinetic_energy": "H 92%", "motion": "turns H₂O groups"}, {"frequency_cm-1": 811, "symmetry": "Au", "relative_intensity": 0, "raman_active": false, "kinetic_energy": "H 91%", "motion": "turns H₂O groups"}, {"frequency_cm-1": 812, "symmetry": "Ag", "relative_intensity": null, "raman_active": true, "kinetic_energy": "H 93%", "motion": "turns H₂O groups"}, {"frequency_cm-1": 843, "symmetry": "Ag", "relative_intensity": null, "raman_active": true, "kinetic_energy": "H 92%", "motion": "turns H₂O groups"}, {"frequency_cm-1": 853, "symmetry": "Au", "relative_intensity": 0, "raman_active": false, "kinetic_energy": "H 94%", "motion": "turns H₂O groups"}, {"frequency_cm-1": 889, "symmetry": "Au", "relative_intensity": 3, "raman_active": false, "kinetic_energy": "H 92%", "motion": "turns H₂O groups"}, {"frequency_cm-1": 905, "symmetry": "Ag", "relative_intensity": null, "raman_active": true, "kinetic_energy": "H 91%", "motion": "turns H₂O groups"}, {"frequency_cm-1": 950, "symmetry": "Ag", "relative_intensity": null, "raman_active": true, "kinetic_energy": "H 90%", "motion": "turns H₂O groups"}, {"frequency_cm-1": 964, "symmetry": "Au", "relative_intensity": 5, "raman_active": false, "kinetic_energy": "H 71%, O 26%", "motion": "turns H₂O groups"}, {"frequency_cm-1": 972, "symmetry": "Ag", "relative_intensity": null, "raman_active": true, "kinetic_energy": "O 69%, H 28%", "motion": "stretches S–O"}, {"frequency_cm-1": 973, "symmetry": "Au", "relative_intensity": 3, "raman_active": false, "kinetic_energy": "O 65%, H 34%", "motion": "stretches S–O symmetrically"}, {"frequency_cm-1": 987, "symmetry": "Ag", "relative_intensity": null, "raman_active": true, "kinetic_energy": "H 70%, O 29%", "motion": "turns H₂O groups"}, {"frequency_cm-1": 989, "symmetry": "Au", "relative_intensity": 7, "raman_active": false, "kinetic_energy": "H 78%, O 20%", "motion": "turns H₂O groups"}, {"frequency_cm-1": 1047, "symmetry": "Ag", "relative_intensity": null, "raman_active": true, "kinetic_energy": "O 51%, S 39%", "motion": "stretches S–O antisymmetrically"}, {"frequency_cm-1": 1051, "symmetry": "Au", "relative_intensity": 25, "raman_active": false, "kinetic_energy": "O 52%, S 40%", "motion": "stretches S–O antisymmetrically"}, {"frequency_cm-1": 1103, "symmetry": "Au", "relative_intensity": 23, "raman_active": false, "kinetic_energy": "O 52%, S 43%", "motion": "stretches S–O antisymmetrically"}, {"frequency_cm-1": 1105, "symmetry": "Ag", "relative_intensity": null, "raman_active": true, "kinetic_energy": "O 52%, S 44%", "motion": "stretches S–O antisymmetrically"}, {"frequency_cm-1": 1121, "symmetry": "Au", "relative_intensity": 20, "raman_active": false, "kinetic_energy": "O 53%, S 43%", "motion": "stretches S–O antisymmetrically"}, {"frequency_cm-1": 1160, "symmetry": "Ag", "relative_intensity": null, "raman_active": true, "kinetic_energy": "O 53%, S 44%", "motion": "stretches S–O antisymmetrically"}, {"frequency_cm-1": 1600, "symmetry": "Au", "relative_intensity": 4, "raman_active": false, "kinetic_energy": "H 93%", "motion": "bends H₂O groups"}, {"frequency_cm-1": 1608, "symmetry": "Ag", "relative_intensity": null, "raman_active": true, "kinetic_energy": "H 93%", "motion": "bends H₂O groups"}, {"frequency_cm-1": 1624, "symmetry": "Au", "relative_intensity": 0, "raman_active": false, "kinetic_energy": "H 93%", "motion": "bends H₂O groups"}, {"frequency_cm-1": 1630, "symmetry": "Ag", "relative_intensity": null, "raman_active": true, "kinetic_energy": "H 93%", "motion": "bends H₂O groups"}, {"frequency_cm-1": 1637, "symmetry": "Au", "relative_intensity": 1, "raman_active": false, "kinetic_energy": "H 93%", "motion": "bends H₂O groups"}, {"frequency_cm-1": 1645, "symmetry": "Ag", "relative_intensity": null, "raman_active": true, "kinetic_energy": "H 93%", "motion": "bends H₂O groups"}, {"frequency_cm-1": 1654, "symmetry": "Ag", "relative_intensity": null, "raman_active": true, "kinetic_energy": "H 94%", "motion": "bends H₂O groups"}, {"frequency_cm-1": 1661, "symmetry": "Au", "relative_intensity": 1, "raman_active": false, "kinetic_energy": "H 94%", "motion": "bends H₂O groups"}, {"frequency_cm-1": 1683, "symmetry": "Au", "relative_intensity": 2, "raman_active": false, "kinetic_energy": "H 93%", "motion": "bends H₂O groups"}, {"frequency_cm-1": 1684, "symmetry": "Ag", "relative_intensity": null, "raman_active": true, "kinetic_energy": "H 93%", "motion": "bends H₂O groups"}, {"frequency_cm-1": 3178, "symmetry": "Ag", "relative_intensity": null, "raman_active": true, "kinetic_energy": "H 94%", "motion": "stretches O–H"}, {"frequency_cm-1": 3182, "symmetry": "Au", "relative_intensity": 60, "raman_active": false, "kinetic_energy": "H 94%", "motion": "stretches O–H"}, {"frequency_cm-1": 3237, "symmetry": "Ag", "relative_intensity": null, "raman_active": true, "kinetic_energy": "H 94%", "motion": "stretches O–H"}, {"frequency_cm-1": 3241, "symmetry": "Au", "relative_intensity": 67, "raman_active": false, "kinetic_energy": "H 94%", "motion": "stretches O–H"}, {"frequency_cm-1": 3263, "symmetry": "Ag", "relative_intensity": null, "raman_active": true, "kinetic_energy": "H 94%", "motion": "stretches O–H"}, {"frequency_cm-1": 3265, "symmetry": "Au", "relative_intensity": 45, "raman_active": false, "kinetic_energy": "H 95%", "motion": "stretches O–H"}, {"frequency_cm-1": 3299, "symmetry": "Ag", "relative_intensity": null, "raman_active": true, "kinetic_energy": "H 93%", "motion": "stretches O–H"}, {"frequency_cm-1": 3300, "symmetry": "Au", "relative_intensity": 24, "raman_active": false, "kinetic_energy": "H 93%", "motion": "stretches O–H"}, {"frequency_cm-1": 3315, "symmetry": "Au", "relative_intensity": 100, "raman_active": false, "kinetic_energy": "H 94%", "motion": "stretches O–H"}, {"frequency_cm-1": 3323, "symmetry": "Ag", "relative_intensity": null, "raman_active": true, "kinetic_energy": "H 93%", "motion": "stretches O–H"}, {"frequency_cm-1": 3356, "symmetry": "Au", "relative_intensity": 49, "raman_active": false, "kinetic_energy": "H 93%", "motion": "stretches O–H"}, {"frequency_cm-1": 3376, "symmetry": "Ag", "relative_intensity": null, "raman_active": true, "kinetic_energy": "H 95%", "motion": "stretches O–H"}, {"frequency_cm-1": 3431, "symmetry": "Au", "relative_intensity": 22, "raman_active": false, "kinetic_energy": "H 94%", "motion": "stretches O–H"}, {"frequency_cm-1": 3431, "symmetry": "Ag", "relative_intensity": null, "raman_active": true, "kinetic_energy": "H 94%", "motion": "stretches O–H"}, {"frequency_cm-1": 3485, "symmetry": "Ag", "relative_intensity": null, "raman_active": true, "kinetic_energy": "H 94%", "motion": "stretches O–H"}, {"frequency_cm-1": 3485, "symmetry": "Au", "relative_intensity": 42, "raman_active": false, "kinetic_energy": "H 94%", "motion": "stretches O–H"}, {"frequency_cm-1": 3545, "symmetry": "Au", "relative_intensity": 18, "raman_active": false, "kinetic_energy": "H 94%", "motion": "stretches O–H"}, {"frequency_cm-1": 3545, "symmetry": "Ag", "relative_intensity": null, "raman_active": true, "kinetic_energy": "H 94%", "motion": "stretches O–H"}, {"frequency_cm-1": 3585, "symmetry": "Au", "relative_intensity": 25, "raman_active": false, "kinetic_energy": "H 94%", "motion": "stretches O–H"}, {"frequency_cm-1": 3600, "symmetry": "Ag", "relative_intensity": null, "raman_active": true, "kinetic_energy": "H 94%", "motion": "stretches O–H"}]}, "structure": {"cell": {"a": 5.948, "b": 6.005, "c": 10.464, "alpha": 77.25, "beta": 82.44, "gamma": 72.66}, "sites": [["Cu", "1a", 0, 0, 0], ["Cu", "1g", 0, 0.5, 0.5], ["H", "2i", 0.0791, 0.1905, 0.7055], ["H", "2i", 0.1222, 0.3093, 0.0946], ["H", "2i", 0.1601, 0.6358, 0.8835], ["H", "2i", 0.2237, 0.788, 0.5136], ["H", "2i", 0.2401, 0.6039, 0.6489], ["H", "2i", 0.2988, 0.9026, 0.3063], ["H", "2i", 0.3293, 0.1703, 0.6247], ["H", "2i", 0.333, 0.0975, 0.3737], ["H", "2i", 0.3391, 0.1824, 0.8736], ["H", "2i", 0.4267, 0.8942, 0.8896], ["S", "2i", 0.3812, 0.5109, 0.216], ["O", "2i", 0.0165, 0.7329, 0.9242], ["O", "2i", 0.1572, 0.2052, 0.6173], ["O", "2i", 0.1356, 0.6928, 0.5789], ["O", "2i", 0.2106, 0.7491, 0.1873], ["O", "2i", 0.291, 0.0345, 0.8967], ["O", "2i", 0.3388, 0.3949, 0.3531], ["O", "2i", 0.3662, 0.3616, 0.1237], ["O", "2i", 0.37, 0.9248, 0.3797], ["O", "2i", 0.3747, 0.4585, 0.8008]], "relaxed_in": "r²SCAN+rVV10", "starting_structure": "a measured one from the Crystallography Open Database"}, "ground_state": {"method": "r²SCAN+rVV10", "program": "dft", "energy_above_hull_meV_per_atom": 0, "magnetic_order": "ferromagnetic", "kind_of_order_is_decided_in_this_method": false}, "notes_on_the_results": {"notes": ["The Born charges, as means over directions and each element's atoms, are 1.93 for Cu, 0.64 for H, 3.53 for S and −1.31 for O. A line's dipole needn't follow from the mean Born charges, since their principal values run from 0.19 to 1.57 for H and from −2.59 to −0.67 for O.", "The lowest vibration at Γ, at 29i cm⁻¹, is too near zero to tell whether the crystal would distort.", "The remaining notes are on the crystal's structure and ground state.", "Its volume ends 5% smaller than in the measured structure from which it began. The calculation leaves out thermal and zero-point expansion.", "Learned potentials relaxed some other structures of this formula and put them higher, and DFT didn't calculate them, so one may still be lower.", "The magnetic order is undecided, since the lowest states are too close to rank with confidence."]}, "run_times": {"this_property": ["r²SCAN+rVV10 finite-difference Γ-point phonons with their ground state (42 atoms, 60 k-points, spin-polarised): 70 min on 16 vCPUs (Intel Xeon).", "r²SCAN+rVV10 single point with Berry-phase polarisation, 127 runs (42 atoms, 75 k-points, spin-polarised): 23 to 93 s each on 16 vCPUs (Intel Xeon), summing to 1.8 h.", "HSE06 single point (42 atoms, 18 k-points, spin-polarised): 55 s on 16 vCPUs (Intel Xeon).", "HSE06 DFPT permittivity and Born charges with their ground state (42 atoms, 18 k-points, further k-points of its own for the field's response, spin-polarised): 12 min on 32 vCPUs (Intel Xeon).", "Together these used 55 vCPU-hours."]}}